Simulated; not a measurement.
{"formula": "Ba3AgFe2O9", "space_group": "P-3m1", "property": "relaxed structure and formation energy", "method": {"name": "r²SCAN+U (U = 2.5 eV on Fe)", "program": "dft", "known_error": "On oxides and halides with a U in our tests, it missed measured formation enthalpies by 0.03 eV per atom and volumes by 1% on average. Its competing phases and elements may have used any of our builds. Put on one zero, their energies agreed within 0.13 meV per atom in nine of ten, but about one magnetic run in fifty ended in another state."}, "notes": ["A learned potential took the relaxation's first steps, and DFT finished it. No distortion of lower symmetry was looked for, except any that an order of spins or orbitals brings, so the crystal may be unstable against one.", "The hull is built from a list of measured and predicted phases of these elements, in the same method. Most of those were relaxed by a learned potential and then loosely by DFT, which in a few left the potential's cell as it was.", "The energies of the metals with a U, and of O₂, F₂ and Cl₂, each have a shift that is fitted to measured formation enthalpies.", "The states at the Fermi level are averaged over about 0.1 eV.", "A label such as Ba1 counts that element's sites, in the structure's order.", "The formation energy is relative to fcc Ag, bcc Ba, Fe's fitted energy and O₂'s fitted energy.", "Our list of phases has no other structure of this formula, so none was compared.", "r²SCAN+U can choose the wrong magnetic order, or give one to a crystal that really has none."], "caution": "Some of these results are doubtful; see the notes after them.", "values": {"formation_energy_eV_per_atom": -1.881, "energy_above_hull_meV_per_atom": 80, "band_gap_eV": 0.0, "states_at_fermi_level_per_eV_per_atom": 0.18, "unenhanced_sommerfeld_coefficient_mJ_per_K2_per_mol_of_atoms": 0.42, "density_g_per_cm3": 6.63, "volume_Å3_per_atom": 12.95, "magnetic_order": "antiferromagnetic", "kind_of_order_is_decided_in_this_method": true, "net_moment_μB_per_formula_unit": 0.0, "dimensions_of_bonding": 3, "is_polar": false, "nearest_neighbours_Å": {"Fe–O": 1.91, "Ag–O": 2.12, "Ba–O": 2.81}, "neighbours": {"Ag": "6 O at 2.12 Å [AgO₆ octahedron]", "Ba1": "12 O (6 at 2.81 and 6 at 2.84 Å) [BaO₁₂ cuboctahedron]", "Ba2": "12 O (9 at 2.84 and 3 at 2.88 Å) [BaO₁₂ cuboctahedron]", "Fe": "6 O (3 at 1.91 and 3 at 2.00 Å) [FeO₆ octahedron]", "O1": "2 Fe at 2.00 Å (180° apart) and 4 Ba at 2.84 Å", "O2": "1 Fe at 1.91 Å, 1 Ag at 2.12 Å (Fe–O–Ag 179°) and 4 Ba (1 at 2.81, 2 at 2.84 and 1 at 2.88 Å)"}, "shortest_distances_of_other_pairs_Å": {"Ba–Fe": 3.45, "Ag–Ba": 3.48, "Fe–Fe": 3.99}, "lowest_mixture_of_other_formulas": [{"formula": "BaFeO3", "space_group": "R3m", "share_of_atoms": 0.667, "formation_energy_eV_per_atom": -2.208}, {"formula": "BaAg2O4", "space_group": "I4_1/a", "share_of_atoms": 0.233, "formation_energy_eV_per_atom": -1.159, "structure_is_by_analogy": true}, {"formula": "BaO2", "space_group": "I4/mmm", "share_of_atoms": 0.1, "formation_energy_eV_per_atom": -2.186, "structure_is_from": "the Materials Project"}], "energy_above_that_mixture_meV_per_atom": 80}, "structure": {"cell": {"a": 5.678, "c": 6.955}, "sites": [["Ag", "1a", 0, 0, 0], ["Ba", "1b", 0, 0, 0.5], ["Ba", "2d", "1/3", "2/3", 0.1671], ["Fe", "2d", "1/3", "2/3", 0.6636], ["O", "3f", 0.5, 0, 0.5], ["O", "6i", 0.1742, 0.8258, 0.82]], "relaxed_in": "r²SCAN+U (U = 2.5 eV on Fe)", "before_relaxation": {"source": "a calculated one from the Alexandria database", "space_group": "P-3m1", "cell": {"a": 5.79, "c": 7.093}, "sites": [["Ag", "1a", 0, 0, 0], ["Ba", "1b", 0, 0, 0.5], ["Ba", "2d", "1/3", "2/3", 0.1632], ["Fe", "2d", "1/3", "2/3", 0.6586], ["O", "3f", 0.5, 0, 0.5], ["O", "6i", 0.1722, 0.8278, 0.8243]]}}, "notes_on_the_results": {"notes": ["Through its 6 O, Ag shares faces with 8 Ba, and corners with 6 Fe. Through its 12 O, Ba1 shares faces with 2 Ag, 6 Ba and 6 Fe, and corners with 12 Ba. Through its 12 O, Ba2 shares faces with 3 Ag, 6 Ba and 5 Fe, and corners with 12 Ba. Through its 6 O, Fe shares faces with 8 Ba, and corners with 3 Ag and 3 Fe (Fe–O–Fe 180°).", "Occupations of the d shells' natural orbitals, out of 1 for each spin, with U = 2.5 eV on Fe: Fe, majority 1.00 × 3, 0.86 × 2 and minority 0.31 × 2, 0.17 × 3.", "The electrons with a U may settle in several states, and this is the lowest that a search found in this cell.", "It has no gap, as the valence and conduction bands overlap, by at least 0.23 eV.", "The crystal comes out as a metal with its U, which suits insulators: a U favours moments, and an order of charges or orbitals that would open a gap can be missed."]}, "run_times": {"relaxation_and_ground_state": ["The learned potential PET-OMat, first guess at the structure, which DFT may not use (15 atoms): 14 s on 4 vCPUs (AMD EPYC).", "r²SCAN+U single point, 17 runs (spin-polarised): from 12 s (15 atoms, 4×4×4 k-mesh) to 54 s (30 atoms, 36 k-points, light settings) on 4 vCPUs (AMD EPYC), summing to 9.4 min.", "r²SCAN+U single point, 14 runs (spin-polarised): from 9 s (15 atoms, 5×5×5 k-mesh, light settings) to 20 s (30 atoms, 72 k-points, light settings) on 16 vCPUs (AMD EPYC), summing to 3.5 min.", "r²SCAN+U search for the lowest filling of the orbitals, 2 runs (spin-polarised, light settings): 10 s (30 atoms, 9 k-points) and 20 s (15 atoms, 18 k-points) on 4 vCPUs (AMD EPYC).", "r²SCAN+U relaxation, 3 runs (spin-polarised): from 26 s (15 atoms, 243 k-points, 9 steps) to 43 s (30 atoms, 144 k-points, 6 steps) on 16 vCPUs (AMD EPYC), summing to 1.7 min.", "r²SCAN+U single point (15 atoms, 144 k-points, light settings): 15 s on 4 vCPUs (AMD EPYC).", "r²SCAN+U single point with band energies, 3 runs (30 atoms, 243 k-points, spin-polarised): from 42 s (bands at 22 k-points) to 63 s (bands at 69 k-points) on 16 vCPUs (AMD EPYC), summing to 2.5 min.", "Together these used 2.7 vCPU-hours."]}}